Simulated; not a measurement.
{"material": "amorphous SiO₂/largely crystalline HfO₂ with an oxide layer of 75% Ba and 25% Gd", "family": "dipole layers between amorphous silica and largely crystalline hafnia", "design": {"dopant": "Gd", "codopant": "Ba", "share": 75}, "added_cations_1e14_per_cm2": {"Ba": 5.44, "Gd": 1.81}, "method": "Learned potentials made this structure. NEP89 quenched the two films, and PET-MAD relaxed them, and then, with every mass set to 25 u, melted the middle of the stack at 5000 K, held it at 3200 K for 4.5 ps, cooled it to 1400 K in 9 ps and then to 100 K, and relaxed it. r²SCAN in VASP at 420 eV (PAW, Γ point, dipole correction) then relaxed it for up to 12 steps, towards 0.12 eV/Å. Atoms tagged 0 stayed where the potentials put them, and those tagged 2 moved as one body. A threshold shift is the vacuum step of a blank, which is the same stack with a layer of HfO₂, less this stack's. The learned potential is poor for open 4f shells, so it melted Y in place of Gd, and only the DFT relaxation tells the two apart. There Gd is trivalent, with its 4f electrons held in the core, so their levels are left out of the gap. Our DFT code has no PAW file of Eu, Gd or Yb with 4f in the core, so VASP calculated these cells. The undoped ones are our DFT code's.", "check_against_measurements": "This method missed its check: for six elements, differences between mean shifts were 0.32 V off, where 0.25 was allowed and predicting no change gives 0.44. That supports a large change's direction, and not its size. The other quantities are unchecked. No measured shift was compared for Ba. Measured with Gd alone, in other stacks: about −0.35 V from a cap of unknown dose, though +0.11 V without the gate's silicon overlayer (Caraveo-Frescas et al., Applied Physics Letters, 2012).", "limits": "There is no silicon channel, gate metal or fixed charge, and the layer was put at the interface by hand. The potentials have no explicit long-range electrostatics. PET-MAD's energies favour large dipoles more than r²SCAN's do, so it probably exaggerates differences between layers. The slab's free faces can set its gap. The melt's height is fixed by an assumed volume for each oxide, which the added thickness mostly repeats.", "note": "This is one small glass. Its step scatters from glass to glass by 0.6 to 1.2 V, depending on the layer, so only the mean of many is a prediction. A state's shares are of its weight inside VASP's PAW spheres, and another division would give other shares.", "zero_of_the_shifts": "The blank only adds HfO₂ to HfO₂, which should shift nothing, yet its vacuum step lies 0.26 ± 0.05 V from that of the stack with no layer, for an unknown cause. So the zero of these shifts is unsure by about that much, and those from the blank were mostly more negative than the measured ones.", "threshold_shift_of_all_cells_V": {"mean": -1.005, "standard_error": 0.079, "cells": 126, "mean_from_the_stack_with_no_layer": -0.74}, "r2SCAN": {"vacuum_step_hafnia_less_silica_eV": -0.553, "slab_gap_eV": 3.493, "highest_filled_state_shares": {"O": 0.92, "Si": 0.0, "Hf": 0.06, "Ba": 0.01, "Gd": 0.0}, "lowest_empty_state_shares": {"O": 0.39, "Si": 0.12, "Hf": 0.06, "Ba": 0.11, "Gd": 0.32}, "threshold_shift_V": -1.124, "largest_force_left_eV_per_angstrom": 0.166, "dopants": {"Ba": {"effective_coordination_number": 4.47, "oxygen_bond_angstrom": 2.647, "share_of_its_oxygens_on_Si": 0.55, "share_of_its_oxygens_on_Hf": 0.45}, "Gd": {"effective_coordination_number": 4.9, "oxygen_bond_angstrom": 2.276, "share_of_its_oxygens_on_Si": 0.44, "share_of_its_oxygens_on_Hf": 0.56}}, "Si_O_Si_bridges": 43, "oxygens_on_one_Si": 10, "O_O_bonds": 0}, "structure_from_the_learned_potentials": {"cell_angstrom": [10.5, 10.5, 30.0], "elements": "O O O O Si O O Si Si Si O O Si O O O O Si Si O O O O O Si Si O Si O O O O O Si Si Si O Si Si Si Si O O O O O O Si O O O O O O O O O O Si Si Si O O Si O O Si O O O Si O O O Hf O O Hf O O O Hf O O Hf O Hf Hf O O O O Hf Hf Hf O O O Hf Hf O O O O O O O Hf Hf Hf Hf O O Hf Hf O O O O Hf O O Hf Hf O Hf O Hf O O O Hf O O O O O O Hf O O O O O O O Ba Ba O O O Ba O O Gd Gd O Ba O Ba Ba", "tags": "01001011111001110110111010011010100000000111001001101010000100000110111021211212122221222112111221122222221111111222111112112112121212122222121111111111111111111", "positions_angstrom": [[6.782, 2.084, 7.657], [9.504, 8.589, 10.601], [2.41, 1.189, 8.454], [6.141, 0.869, 5.417], [0.882, 6.667, 12.464], [6.708, 7.78, 6.686], [8.161, 9.357, 12.675], [0.174, 1.238, 11.506], [10.422, 5.438, 9.941], [6.777, 8.61, 12.19], [2.217, 3.693, 12.653], [4.824, 8.987, 5.538], [7.979, 6.825, 7.104], [3.394, 2.654, 14.887], [4.821, 5.732, 10.298], [0.886, 6.494, 10.775], [10.348, 5.186, 8.339], [2.891, 1.833, 9.872], [8.463, 7.502, 10.013], [9.706, 1.882, 8.06], [1.542, 1.691, 10.803], [5.655, 9.77, 11.848], [8.899, 5.958, 10.415], [5.014, 4.557, 7.854], [5.391, 0.844, 11.368], [10.426, 5.354, 6.724], [1.465, 5.712, 6.272], [0.656, 3.835, 12.234], [2.117, 9.244, 9.474], [2.702, 5.34, 8.549], [0.28, 4.029, 10.651], [10.083, 3.88, 6.167], [10.369, 2.445, 12.593], [9.359, 0.531, 8.894], [7.016, 2.098, 6.044], [4.957, 0.007, 6.145], [5.346, 5.989, 5.596], [6.513, 0.741, 8.514], [1.21, 9.049, 8.177], [5.143, 7.518, 6.205], [9.977, 2.309, 6.513], [5.718, 1.844, 12.561], [0.172, 10.328, 12.354], [0.17, 5.225, 12.953], [9.336, 6.486, 6.228], [7.905, 10.429, 8.533], [3.885, 0.847, 10.754], [2.366, 6.455, 7.422], [0.948, 1.643, 6.178], [7.047, 7.83, 10.739], [6.283, 1.183, 10.048], [7.331, 5.355, 7.293], [10.247, 7.779, 12.938], [8.602, 1.874, 5.704], [3.632, 3.307, 9.752], [1.222, 7.476, 7.968], [6.362, 3.542, 5.644], [3.753, 7.246, 7.068], [2.174, 0.802, 6.858], [3.126, 3.978, 13.977], [5.979, 4.816, 6.574], [10.334, 9.829, 8.453], [5.356, 10.391, 7.743], [4.13, 4.898, 9.17], [1.809, 9.721, 6.83], [9.387, 5.097, 17.14], [1.538, 5.778, 16.172], [3.577, 0.885, 6.038], [9.472, 1.001, 10.446], [0.36, 6.662, 15.577], [9.673, 9.063, 12.139], [8.545, 7.534, 8.423], [7.607, 5.674, 22.756], [4.153, 4.487, 18.507], [2.355, 6.793, 23.053], [2.411, 6.959, 20.812], [2.403, 5.083, 14.92], [9.357, 1.541, 23.054], [9.411, 9.468, 20.579], [7.605, 8.2, 22.564], [2.569, 6.829, 16.915], [4.105, 4.209, 24.153], [4.097, 2.953, 22.57], [5.856, 8.166, 24.516], [2.355, 1.544, 23.054], [9.313, 0.239, 17.211], [5.857, 6.792, 23.048], [4.104, 9.458, 24.151], [2.358, 5.359, 24.583], [0.723, 9.642, 18.87], [2.439, 0.714, 17.288], [0.602, 8.199, 22.567], [7.698, 8.311, 20.435], [2.356, 0.447, 19.298], [4.109, 3.358, 20.453], [5.858, 5.358, 24.576], [0.603, 2.95, 22.572], [7.187, 9.932, 19.332], [5.831, 0.905, 18.81], [5.856, 1.542, 23.053], [9.356, 2.914, 24.524], [2.353, 8.166, 24.522], [5.855, 0.106, 24.579], [2.356, 0.108, 24.58], [4.105, 0.427, 22.761], [7.605, 2.95, 22.569], [5.87, 1.84, 20.751], [9.208, 5.759, 18.922], [7.559, 3.231, 20.406], [0.586, 3.017, 20.515], [4.033, 8.333, 20.461], [5.777, 4.433, 20.612], [5.6, 1.771, 16.874], [0.605, 9.455, 24.151], [7.606, 9.454, 24.15], [9.356, 0.104, 24.581], [1.627, 4.55, 17.303], [2.324, 1.78, 20.966], [4.216, 7.039, 18.943], [9.326, 0.434, 19.146], [5.872, 7.485, 20.944], [7.606, 0.425, 22.762], [2.516, 5.876, 18.84], [5.874, 5.75, 18.552], [9.355, 8.163, 24.519], [0.614, 8.27, 20.406], [9.509, 4.262, 20.259], [7.607, 4.208, 24.149], [2.319, 9.464, 20.745], [9.355, 5.357, 24.578], [3.963, 1.952, 19.036], [0.606, 4.206, 24.156], [0.544, 1.754, 19.006], [5.855, 2.917, 24.521], [7.455, 4.479, 18.787], [0.606, 0.423, 22.761], [0.608, 5.672, 22.763], [2.354, 2.917, 24.526], [9.358, 6.791, 23.049], [4.097, 8.202, 22.567], [9.327, 6.99, 20.903], [4.105, 5.676, 22.762], [7.728, 1.884, 18.884], [2.207, 4.275, 20.187], [6.003, 5.988, 16.661], [4.373, 9.958, 19.274], [3.591, 8.079, 10.811], [0.775, 9.35, 16.375], [2.335, 7.102, 12.889], [0.579, 6.762, 18.948], [9.308, 1.803, 20.961], [8.716, 2.741, 16.62], [4.631, 4.481, 13.653], [6.278, 7.511, 13.218], [3.238, 2.698, 17.103], [5.698, 2.563, 14.67], [7.4, 3.734, 14.511], [6.511, 4.623, 11.899], [7.63, 7.076, 18.828], [8.373, 6.153, 15.137], [4.392, 6.932, 14.962]]}, "structure_after_r2SCAN": {"cell_angstrom": [10.5, 10.5, 30.0], "elements": "O O O O Si O O Si Si Si O O Si O O O O Si Si O O O O O Si Si O Si O O O O O Si Si Si O Si Si Si Si O O O O O O Si O O O O O O O O O O Si Si Si O O Si O O Si O O O Si O O O Hf O O Hf O O O Hf O O Hf O Hf Hf O O O O Hf Hf Hf O O O Hf Hf O O O O O O O Hf Hf Hf Hf O O Hf Hf O O O O Hf O O Hf Hf O Hf O Hf O O O Hf O O O O O O Hf O O O O O O O Ba Ba O O O Ba O O Gd Gd O Ba O Ba Ba", "tags": "01001011111001110110111010011010100000000111001001101010000100000110111021211212122221222112111221122222221111111222111112112112121212122222121111111111111111111", "positions_angstrom": [[6.782, 2.084, 7.657], [9.485, 8.603, 10.564], [2.41, 1.189, 8.454], [6.141, 0.869, 5.417], [0.774, 6.641, 12.502], [6.708, 7.78, 6.686], [8.13, 9.43, 12.619], [0.18, 1.22, 11.499], [10.364, 5.432, 9.942], [6.745, 8.653, 12.174], [2.203, 3.796, 12.509], [4.824, 8.987, 5.538], [7.979, 6.825, 7.104], [3.325, 2.645, 14.686], [4.814, 5.765, 10.277], [0.83, 6.464, 10.798], [10.348, 5.186, 8.339], [2.888, 1.846, 9.869], [8.43, 7.515, 10.009], [9.706, 1.882, 8.06], [1.528, 1.697, 10.778], [5.61, 9.793, 11.839], [8.84, 5.963, 10.399], [5.014, 4.557, 7.854], [5.372, 0.864, 11.36], [10.426, 5.354, 6.724], [1.465, 5.712, 6.272], [0.616, 3.83, 12.183], [2.123, 9.24, 9.469], [2.702, 5.34, 8.549], [0.17, 3.997, 10.617], [10.083, 3.88, 6.167], [10.397, 2.416, 12.599], [9.359, 0.531, 8.894], [7.016, 2.098, 6.044], [4.957, 0.007, 6.145], [5.346, 5.989, 5.596], [6.513, 0.741, 8.514], [1.21, 9.049, 8.177], [5.143, 7.518, 6.205], [9.977, 2.309, 6.513], [5.728, 1.884, 12.523], [0.188, 10.295, 12.32], [0.075, 5.181, 12.927], [9.336, 6.486, 6.228], [7.905, 10.429, 8.533], [3.867, 0.87, 10.761], [2.366, 6.455, 7.422], [0.948, 1.643, 6.178], [7.02, 7.878, 10.723], [6.265, 1.177, 10.037], [7.331, 5.355, 7.293], [10.121, 7.757, 12.899], [8.602, 1.874, 5.704], [3.632, 3.315, 9.744], [1.222, 7.476, 7.968], [6.362, 3.542, 5.644], [3.753, 7.246, 7.068], [2.174, 0.802, 6.858], [3.101, 4.021, 13.854], [5.979, 4.816, 6.574], [10.334, 9.829, 8.453], [5.356, 10.391, 7.743], [4.13, 4.898, 9.17], [1.809, 9.721, 6.83], [9.162, 5.34, 17.04], [1.349, 5.807, 15.996], [3.577, 0.885, 6.038], [9.465, 1.0, 10.446], [0.207, 6.627, 15.273], [9.637, 9.073, 12.102], [8.545, 7.534, 8.423], [7.326, 5.831, 22.566], [3.866, 4.611, 18.378], [2.074, 6.95, 22.862], [2.139, 7.096, 20.641], [2.348, 5.042, 14.877], [9.076, 1.698, 22.864], [9.137, 9.589, 20.385], [7.324, 8.357, 22.374], [2.307, 6.899, 16.77], [3.824, 4.366, 23.962], [3.816, 3.11, 22.379], [5.575, 8.322, 24.325], [2.074, 1.701, 22.864], [9.038, 0.3, 17.036], [5.577, 6.948, 22.857], [3.824, 9.615, 23.96], [2.077, 5.516, 24.392], [0.453, 9.782, 18.712], [2.141, 0.814, 17.105], [0.322, 8.356, 22.376], [7.415, 8.454, 20.266], [2.096, 0.567, 19.12], [3.825, 3.475, 20.267], [5.578, 5.514, 24.386], [0.323, 3.107, 22.381], [6.92, 10.067, 19.172], [5.573, 1.027, 18.667], [5.576, 1.699, 22.862], [9.076, 3.071, 24.334], [2.072, 8.323, 24.332], [5.575, 0.263, 24.389], [2.076, 0.265, 24.39], [3.824, 0.584, 22.57], [7.324, 3.106, 22.378], [5.602, 1.976, 20.578], [8.918, 5.93, 18.827], [7.311, 3.347, 20.228], [0.316, 3.131, 20.339], [3.759, 8.458, 20.285], [5.499, 4.542, 20.412], [5.349, 1.821, 16.772], [0.325, 9.612, 23.961], [7.326, 9.611, 23.959], [9.076, 0.261, 24.391], [1.336, 4.618, 17.16], [2.039, 1.904, 20.775], [3.931, 7.153, 18.784], [9.05, 0.548, 18.963], [5.593, 7.597, 20.755], [7.326, 0.582, 22.572], [2.234, 5.997, 18.706], [5.606, 5.858, 18.482], [9.074, 8.32, 24.328], [0.346, 8.414, 20.234], [9.266, 4.382, 20.09], [7.327, 4.365, 23.959], [2.051, 9.59, 20.552], [9.074, 5.514, 24.388], [3.685, 2.062, 18.863], [0.326, 4.363, 23.965], [0.252, 1.894, 18.804], [5.574, 3.074, 24.33], [7.229, 4.641, 18.676], [0.326, 0.58, 22.571], [0.327, 5.829, 22.572], [2.074, 3.074, 24.336], [9.077, 6.948, 22.859], [3.816, 8.359, 22.376], [9.041, 7.135, 20.726], [3.824, 5.833, 22.571], [7.48, 2.024, 18.701], [1.916, 4.392, 20.013], [5.738, 6.001, 16.58], [4.106, 10.079, 19.104], [3.532, 8.046, 10.872], [0.514, 9.369, 16.258], [2.225, 7.109, 12.919], [0.318, 6.911, 18.801], [9.039, 1.927, 20.779], [8.794, 2.927, 16.545], [4.598, 4.572, 13.603], [6.253, 7.569, 13.219], [2.968, 2.818, 16.905], [5.653, 2.611, 14.653], [7.373, 3.828, 14.424], [6.525, 4.574, 11.879], [7.336, 7.227, 18.674], [8.125, 6.295, 15.064], [4.238, 7.055, 14.918]]}, "run_times": ["melt and quench of 2 cells with the learned potential PET-MAD, 64 runs (161 atoms): 1,948 to 7,378 s each on 4 vCPUs (AMD EPYC, Intel Xeon).", "r²SCAN relaxation in VASP, 126 runs (161 atoms): 1,208 to 7,001 s each on 16 vCPUs (AMD EPYC, Intel Xeon).", "HSE06 single point in VASP, 4 runs (161 atoms): 1,937 to 2,268 s each on 16 vCPUs (AMD EPYC)."]}